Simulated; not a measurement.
{"formula": "KMgCrBr6", "space_group": "P-31c", "property": "relaxed structure and formation energy", "method": {"name": "r²SCAN+U+rVV10 (U = 1 eV on Cr)", "program": "dft", "known_error": "On oxides and halides with a U in our tests, it missed measured formation enthalpies by 0.03 eV per atom and volumes by 2% on average. Its competing phases and elements may have used any of our builds. Put on one zero, their energies agreed within 0.13 meV per atom in nine of ten, but about one magnetic run in fifty ended in another state."}, "notes": ["A learned potential took the relaxation's first steps, and DFT finished it. No distortion of lower symmetry was looked for, except any that an order of spins or orbitals brings, so the crystal may be unstable against one.", "The hull is built from a list of measured and predicted phases of these elements, in the same method. Most of those were relaxed by a learned potential and then loosely by DFT, which in a few left the potential's cell as it was.", "The energies of the metals with a U, and of O₂, F₂ and Cl₂, each have a shift that is fitted to measured formation enthalpies.", "The formation energy is relative to bcc K, hcp Mg, Cr's fitted energy and solid Br₂.", "Our list of phases has no other structure of this formula, so none was compared.", "In our tests on five chlorides and bromides, the gap in r²SCAN with a U was up to 1.5 eV too narrow.", "r²SCAN+U+rVV10 can choose the wrong magnetic order, or give one to a crystal that really has none."], "caution": "Some of these results are doubtful; see the notes after them.", "structure": {"cell": {"a": 6.697, "c": 14.14}, "sites": [["K", "2b", 0, 0, 0], ["Mg", "2c", "1/3", "2/3", 0.25], ["Cr", "2d", "2/3", "1/3", 0.25], ["Br", "12i", 0.0149, 0.3742, 0.6459]], "relaxed_in": "r²SCAN+U+rVV10 (U = 1 eV on Cr)", "before_relaxation": {"source": "a calculated one from the Alexandria database", "space_group": "P-31c", "cell": {"a": 6.793, "c": 14.767}, "sites": [["K", "2b", 0, 0, 0], ["Mg", "2c", "1/3", "2/3", 0.25], ["Cr", "2d", "2/3", "1/3", 0.25], ["Br", "12i", 0.0168, 0.378, 0.6499]]}}, "values": {"formation_energy_eV_per_atom": -1.432, "energy_above_hull_meV_per_atom": 32, "band_gap_eV": 2.35, "gap_is_direct": true, "least_direct_gap_eV": 2.35, "density_g_per_cm3": 3.6, "volume_Å3_per_atom": 30.52, "magnetic_order": "ferromagnetic", "kind_of_order_is_decided_in_this_method": false, "net_moment_μB_per_formula_unit": 3.0, "dimensions_of_bonding": 3, "is_polar": false, "nearest_neighbours_Å": {"Cr–Br": 2.52, "Mg–Br": 2.65, "K–Br": 3.21}, "neighbours": {"K": "6 Br at 3.21 Å [KBr₆ octahedron, angles 83 to 97°]", "Mg": "6 Br at 2.65 Å [MgBr₆ octahedron, angles 81 to 96°]", "Cr": "6 Br at 2.52 Å [CrBr₆ octahedron, angles 86 to 96°]", "Br": "1 Cr at 2.52 Å, 1 Mg at 2.65 Å and 1 K at 3.21 Å"}, "shortest_distances_of_other_pairs_Å": {"Mg–Cr": 3.87}, "lowest_mixture_of_other_formulas": [{"formula": "KMgBr3", "space_group": "Pnma", "share_of_atoms": 0.556, "formation_energy_eV_per_atom": -1.839, "structure_is_from": "Alexandria"}, {"formula": "CrBr3", "space_group": "R-3", "share_of_atoms": 0.444, "formation_energy_eV_per_atom": -0.996, "structure_is_from": "the Materials Project"}], "energy_above_that_mixture_meV_per_atom": 32}, "notes_on_the_results": {"notes": ["Through its 6 Br, Mg shares edges with 3 Cr. Through its 6 Br, Cr shares edges with 3 Mg. That count leaves out K.", "The magnetic order is undecided, since the lowest states are too close to rank with confidence.", "Occupations of the d shells' natural orbitals, out of 1 for each spin, with U = 1 eV on Cr: Cr, majority 0.99 × 3, 0.42 × 2 and minority 0.25 × 2, 0.07 × 3.", "The band gap is direct, at a point near k = (0.62, −0.24, 0.11). Both edges of the gap belong to the majority spin. Here k is in the reciprocal axes of the conventional cell."]}, "run_times": {"relaxation_and_ground_state": ["The learned potential PET-OMat, first guess at the structure, which DFT may not use (18 atoms): 14 s on 4 vCPUs (AMD EPYC).", "r²SCAN+U+rVV10 single point, 3 runs (18 atoms, 32 k-points, spin-polarised): from 23 s (light settings) to 30 s on 4 vCPUs (Intel Xeon), summing to 80 s.", "r²SCAN+U+rVV10 single point, 6 runs (spin-polarised): from 11 s (18 atoms, 75 k-points) to 28 s (36 atoms, 16 k-points, light settings) on 16 vCPUs (Intel Xeon), summing to 2.2 min.", "r²SCAN+U+rVV10 relaxation (18 atoms, 32 k-points, spin-polarised, 6 steps): 23 s on 16 vCPUs (Intel Xeon).", "r²SCAN+U+rVV10 single point (18 atoms, 32 k-points, light settings): 46 s on 4 vCPUs (Intel Xeon).", "r²SCAN+U+rVV10 single point with band energies, 2 runs (18 atoms, 75 k-points, spin-polarised): 37 s (bands at 32 k-points) and 48 s (bands at 21 k-points) on 16 vCPUs (Intel Xeon).", "Together these used 73 vCPU-minutes."]}}